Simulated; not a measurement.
{"formula": "CuGa2AsSe2", "space_group": "I-4m2", "property": "orbital make-up of the electronic states", "method": {"name": "r²SCAN, with Löwdin's projections of the states", "program": "our DFT code", "known_error": "In our tests on 61 crystals, our DFT code and VASP agreed within 0.05 eV on a centre and 1 point on a share nine times in ten, but another choice of orbitals often changes a share by 10 to 60% of itself, and typically moves a centre by 0.1 eV, or by 0.3 for an early metal's d and 0.7 for a metal's p."}, "notes": ["Our DFT code projects the states on free atoms' orbitals, made orthogonal by Löwdin's method, and our own script averages over energy, so counts and shares are approximate.", "A shell's centre is the mean energy of the middle 80% of its filled states, over all its element's atoms, and its marks are the means around their 10% and 90% points. Its count includes its share of the bonds, so a formally empty shell has one too.", "Energies are from the valence-band top, and states are counted down to −12 eV, or −17 for Ga 4s, Ga 4p, As 4s, As 4p and Se 4p. A shell may have gaps between its marks, so its centre is a mean and needn't be a level. Weight in a distant band can pull a mark far out, and the centre too.", "The shares of the highest filled and the lowest empty state are means over any states that are degenerate with them. Those within 0.3 eV can differ, since a flatter band nearby can outweigh that state.", "The rest of the states lies in shells that aren't named, such as most elements' outer s, or in no orbital, as between the atoms. Most metals' empty p shells aren't projected on, so their neighbours' counts and shares take in part of that weight.", "These states are calculated without spin–orbit coupling, which would split Se 4p.", "The remaining notes are on the crystal's structure and ground state.", "r²SCAN puts Cu's and Ag's filled d levels too high, so such a compound's gap is typically 0.6 to 1.1 eV too narrow, and can close."], "caution": "Some of these results are doubtful; see the notes after them.", "structure": {"cell": {"a": 3.963, "c": 16.922}, "sites": [["Cu", "2a", 0, 0, 0], ["Ga", "4e", 0, 0, 0.3338], ["As", "2c", 0, 0.5, 0.25], ["Se", "4f", 0, 0.5, 0.5803]], "relaxed_in": "r²SCAN", "starting_structure": "a calculated one, made by putting other elements into a structure from the Materials Project or the Crystallography Open Database and relaxing it with the learned potential PET-OMat"}, "values": {"filled_shells": {"Cu 3d": {"electrons_per_atom": 9.8, "centre_eV": -1.87, "lower_mark_eV": -3.7, "upper_mark_eV": -0.8}, "Ga 4s": {"electrons_per_atom": 1.1, "centre_eV": -7.69, "lower_mark_eV": -13.4, "upper_mark_eV": -4.1}, "Ga 4p": {"electrons_per_atom": 1.7, "centre_eV": null, "lower_mark_eV": null, "upper_mark_eV": -2.1}, "As 4s": {"electrons_per_atom": 1.4, "centre_eV": -11.63, "lower_mark_eV": -13.2, "upper_mark_eV": -6.9}, "As 4p": {"electrons_per_atom": 3.7, "centre_eV": -3.75, "lower_mark_eV": -7.3, "upper_mark_eV": -1.6}, "Se 4p": {"electrons_per_atom": 4.6, "centre_eV": -3.88, "lower_mark_eV": -6.4, "upper_mark_eV": -1.1}}, "shares_within_0.3_eV_of_the_valence_band_top_percent": {"Cu 3d": 44, "Se 4p": 42, "As 4p": 10, "Ga 4p": 2, "the rest": 2}, "shares_within_0.3_eV_of_the_conduction_band_bottom_percent": {"Ga 4s": 37, "Se 4p": 17, "Ga 4p": 10, "Cu 3d": 6, "As 4s": 3, "As 4p": 3, "the rest": 24}, "shares_of_the_highest_filled_state_percent": {"Se 4p": 45, "Cu 3d": 40, "As 4p": 14, "Ga 4p": 1, "the rest": 2}, "shares_of_the_lowest_empty_state_percent": {"Ga 4s": 43, "Se 4p": 10, "Ga 4p": 9, "As 4s": 5, "Cu 3d": 3, "the rest": 30}}, "ground_state": {"method": "r²SCAN", "program": "our DFT code", "energy_above_hull_meV_per_atom": 12, "magnetic_order": "none"}, "notes_on_the_results": {"notes": ["Part of Ga 4p lies far down, among the s bands, which pull its lower mark down to −13.4 eV, and can pull its centre too, which comes out at −5.75 eV, so neither is given as a value.", "At the conduction-band bottom the band is so light that few k-points lie near it, so the shares within 0.3 eV of it may be off by 10 points."]}, "run_times": {"this_property": ["Our DFT code, r²SCAN single point with density of states (6 atoms, 8×8×8 k-mesh, 14×14×14 k-mesh for the density of states): 24 s on 16 vCPUs (AMD EPYC)."]}}